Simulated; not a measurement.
{"formula": "La2MnNi3Sb4", "space_group": "P-4m2", "property": "orbital make-up of the electronic states", "method": {"name": "r²SCAN, with Löwdin's projections of the states", "program": "our DFT code", "known_error": "In our tests on 61 crystals, our DFT code and VASP agreed within 0.05 eV on a centre and 1 point on a share nine times in ten, but another choice of orbitals often changes a share by 10 to 60% of itself, and typically moves a centre by 0.1 eV, or by 0.3 for an early metal's d and 0.7 for a metal's p."}, "notes": ["Our DFT code projects the states on free atoms' orbitals, made orthogonal by Löwdin's method, and our own script averages over energy, so counts and shares are approximate.", "A shell's centre is the mean energy of the middle 80% of its filled states, over all its element's atoms, and its marks are the means around their 10% and 90% points. Its count includes its share of the bonds, so a formally empty shell has one too.", "Energies are from the Fermi level, and states are counted down to −12 eV, or −17 for La 5d, Sb 5s and Sb 5p. A shell may have gaps between its marks, so its centre is a mean and needn't be a level. Weight in a distant band can pull a mark far out, and the centre too.", "Densities of states are of both spins, and are converged to about 5%, except beside narrow peaks and in dips. Those at the Fermi level are averaged over about 0.1 eV, so beside a steep edge they take in its tail.", "The rest of the states lies in shells that aren't named, such as most elements' outer s, or in no orbital, as between the atoms. Most metals' empty p shells aren't projected on, so their neighbours' counts and shares take in part of that weight.", "The d shell of La is wide enough to take in part of the neighbours' states, so its weight in the filled states and at the Fermi level can be too high.", "The f shell of La is empty in the free atom, so its count is mixed in from other states, and its weight in the filled states and at the Fermi level depends much on the projection.", "These states are calculated without spin–orbit coupling, which would split Sb 5p.", "The remaining notes are on the crystal's structure and ground state.", "r²SCAN can give a metal moments that are too large, or that the real one lacks, and can choose the wrong order."], "structure": {"cell": {"a": 4.517, "c": 10.313}, "sites": [["La", "2g", 0, 0.5, 0.2523], ["Mn", "1a", 0, 0, 0], ["Ni", "1b", 0.5, 0.5, 0], ["Ni", "2g", 0, 0.5, 0.6152], ["Sb", "1c", 0.5, 0.5, 0.5], ["Sb", "1d", 0, 0, 0.5], ["Sb", "2g", 0, 0.5, 0.862]], "relaxed_in": "r²SCAN", "starting_structure": "a calculated one from the Alexandria database"}, "values": {"filled_shells": {"La 5d": {"electrons_per_atom": 2.3, "centre_eV": -2.94, "lower_mark_eV": null, "upper_mark_eV": -0.7}, "La 4f": {"electrons_per_atom": 0.2, "centre_eV": -1.77, "lower_mark_eV": -4.9, "upper_mark_eV": -0.3}, "Mn 3d": {"electrons_per_atom": 5.6, "centre_eV": -3.31, "lower_mark_eV": -4.5, "upper_mark_eV": -1.2}, "Ni 3d": {"electrons_per_atom": 9.0, "centre_eV": -1.96, "lower_mark_eV": -3.5, "upper_mark_eV": -0.9}, "Sb 5s": {"electrons_per_atom": 1.6, "centre_eV": -10.17, "lower_mark_eV": -11.7, "upper_mark_eV": -5.7}, "Sb 5p": {"electrons_per_atom": 3.6, "centre_eV": -3.8, "lower_mark_eV": -6.0, "upper_mark_eV": -1.3}}, "states_at_the_fermi_level_per_eV_per_atom": 0.35, "mean_states_per_eV_per_atom_in_ranges_from_the_fermi_level": {"−1.5 to 0 eV": 0.82, "−0.3 to 0 eV": 0.38, "0 to 0.3 eV": 0.35, "0 to 1.5 eV": 0.6}, "shares_at_the_fermi_level_percent": {"Ni 3d": 35, "Sb 5p": 22, "La 5d": 16, "Mn 3d": 12, "La 4f": 4, "Sb 5s": 4, "the rest": 7}, "states_at_the_fermi_level_per_eV_per_atom_of_its_element": {"La 5d": 0.28, "La 4f": 0.077, "Mn 3d": 0.42, "Ni 3d": 0.41, "Sb 5s": 0.035, "Sb 5p": 0.19}}, "ground_state": {"method": "r²SCAN", "program": "our DFT code", "energy_above_hull_meV_per_atom": 80, "magnetic_order": "antiferromagnetic"}, "notes_on_the_results": {"notes": ["Part of La 5d lies far down, among the s bands, which pull its lower mark down to −8.3 eV, so that isn't given as a value.", "Within 1.5 eV of the Fermi level the density of states, per eV and atom and averaged over about 0.1 eV, is highest (1.98) at the lower end of that range. Within 1.5 eV of the Fermi level it is lowest (0.34) at +0.25 eV."]}, "run_times": {"this_property": ["Our DFT code, r²SCAN single point with density of states (20 atoms, 6×6×6 k-mesh, 11×11×11 k-mesh for the density of states, spin-polarised): 3.2 min on 16 vCPUs (AMD EPYC)."]}}